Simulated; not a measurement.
{"material": "AlN with Dy on 16.7% of the cation sites, stress-free", "series": ["AlN with 8 X on cation sites, in a cell of 48 formula units, stress-free: the element X changes", "AlN with n Dy on cation sites, in a cell of 48 formula units, stress-free: the number n changes"], "method": "Plane-wave PAW DFT in our DFT code, with static nuclei, in a neutral periodic cell of 48 formula units, Al40Dy8N48. Structures were searched with the learned potential PET-MAD, which also proposed the steps, and relaxed on r²SCAN+rVV10's forces at the k-point (¼, ¼, ¼). Values in r²SCAN, PBEsol and LDA are each relaxed again in that functional, on its own lattice, and HSE06's are single points on the r²SCAN+rVV10 structures. Energies, gaps and charges are taken on four k-points that include Γ, after a search for lower electronic states, which also tries spin in the main method, and in the others if the gap is narrow. A gap is between the last filled and the first empty level there, a defect's included. The smooth cutoff is centred at 570 eV, or 510 eV in HSE06. The cell's size and c/a are free, and it keeps its hexagonal shape. The cations are in one fixed quasi-random arrangement. The 4f shell of Dy is held in the core. Coordinations are Hoppe's effective ones, with their weighted bond lengths. The dopants' and vacancies' sites aren't searched again in the reversed state, so it can differ in energy. Uniform reversal is a climbing elastic band on which the columns of atoms along c are held in step. The atoms are otherwise free. A barrier is its top over the starting state. That top wasn't tested for a second unstable direction, so a lower way may lie beside it. The polarisation is half the charge that a reversal moves along c, by Berry phases. Those phases, and the images' and the reversed state's energies, are at (¼, ¼, ¼). The steepest slope is the field along c at which the band's own path would run downhill throughout. Nothing is relaxed in a field, so it only estimates the intrinsic coercive field. Real films switch by nuclei and moving walls, at lower fields. The free path holds no atoms, and its barrier depends on the cell's size. It was searched with PET-MAD, on which its way between the saddles rests. The other methods have only the saddle that is highest in the main one.", "known_errors": ["The checks against measurements give mean differences, for r²SCAN+rVV10 unless another method is named. Our marks were set beforehand. A value's is in brackets, and changes between compositions or stresses have to be within 50% of their size, with 80% going the right way.", "The polarisation, against the remanent one of AlScN, AlBN, AlYN, AlGdN, GaScN and ZnMgO films: 7% off on 15 values (mark 10%); the changes are 37% off; 6 of 6 go the right way. This met our marks.", "The steepest slope of a uniform reversal's energy against its polarisation, in stress-free cells, against alloy films' coercive fields: 4.0 times as large on 9 values (mark 50%). This missed our marks. In clamped AlScN it's 6 times. Films switch by nuclei and moving walls.", "That slope's relative changes, against those of coercive fields: the changes are 39% off; 12 of 14 go the right way. This met our marks.", "Barriers have no measured values. Other dopants weren't checked, nor the effects of vacancies.", "VASP's r²SCAN+rVV10 differs by 1% on 6 barriers (of 228 meV per formula unit on average).", "In undoped crystals, on 24 barriers (of 409 meV per formula unit on average), the differences from the RPA are 3% for r²SCAN+rVV10, 4% for r²SCAN, 8% for PBEsol, 4% for LDA and 2% for HSE06.", "The free path is searched twice, the second time harder, and the lower sound one is kept. ", "Our DFT code warns that the Berry phases' mesh is coarse, but 2×2×4 k-points changed 7 polarisations by 0.2% at most.", "Another quasi-random arrangement of the dopants changed 12 uniform barriers by 4% on average, and 19 meV per formula unit at most."], "starting_state": {"r²SCAN+rVV10": {"a_A": 3.223, "c_A": 5.085, "c_over_a": 1.578, "mean_u": 0.3859, "least_and_most_buckling_of_a_column_A": [0.2, 0.7], "volume_per_cation_site_A3": 22.86, "by_element": {"Al": {"coordination": 4.0, "bond_A": 1.907, "bader_charge_e": 2.49}, "Dy": {"coordination": 4.0, "bond_A": 2.212, "bader_charge_e": 1.88}, "N": {"coordination": 3.7, "bond_A": 1.924, "bader_charge_e": -2.39}}}, "gap_eV": {"r²SCAN+rVV10": 3.87, "HSE06": 4.61}}, "uniform_reversal": {"by the layered hexagonal structure": {"motion": "Each buckled layer flattens, and buckles the other way.", "barrier_meV_per_formula_unit": {"r²SCAN+rVV10": 250.7, "r²SCAN": 259.4, "PBEsol": 203.9, "LDA": 204.7, "HSE06": 247.2}, "polarisation_uC_per_cm2": {"r²SCAN+rVV10": 121.0, "r²SCAN": 120.8, "PBEsol": 119.9, "LDA": 121.7}, "steepest_slope_as_a_field_there_and_back_MV_per_cm": {"r²SCAN+rVV10": [28.5, 28.1], "r²SCAN": [29.7, 29.0], "PBEsol": [23.9, 23.7], "LDA": [24.4, 24.1]}, "reversed_state's_energy_meV_per_formula_unit": {"r²SCAN+rVV10": 5.7, "r²SCAN": 5.6, "PBEsol": 4.9, "LDA": 5.2}, "r²SCAN+rVV10": {"anions'_mean_travel_against_the_cations_A": 1.158, "effective_charge_of_an_anion_over_that_travel_e": -2.98, "images": {"charge_switched_uC_per_cm2": [0.0, 7.3, 17.2, 31.5, 53.0, 82.9, 121.6, 159.0, 189.0, 210.2, 224.6, 234.7, 242.1], "energy_meV_per_formula_unit": [0.0, 13.5, 51.3, 108.0, 175.2, 229.7, 250.4, 231.1, 178.0, 113.6, 57.5, 19.4, 5.7], "largest_force_left_eV_per_A": 0.07}}, "top": {"r²SCAN+rVV10": {"a_A": 3.397, "c_A": 4.392, "c_over_a": 1.293, "mean_u": 0.5003, "least_and_most_buckling_of_a_column_A": [-0.02, 0.01], "volume_per_cation_site_A3": 21.94, "by_element": {"Al": {"coordination": 4.2, "bond_A": 1.955, "bader_charge_e": 2.51}, "Dy": {"coordination": 4.8, "bond_A": 2.223, "bader_charge_e": 1.87}, "N": {"coordination": 4.0, "bond_A": 1.976, "bader_charge_e": -2.4}}}, "gap_eV": {"r²SCAN+rVV10": 2.39, "HSE06": 3.14}}}}, "lowest_free_path_found": {"search": "PET-MAD relaxed 10 paths, towards 1 reversed state. The one that was kept, by its r²SCAN+rVV10 top, began as the route by the layered hexagonal structure, taken by single columns. It has 19 high summits in PET-MAD, of which r²SCAN+rVV10 refined 1.", "barrier_meV_per_formula_unit": {"r²SCAN+rVV10": 65.9, "r²SCAN": 62.9, "PBEsol": 63.6, "LDA": 66.3, "HSE06": 61.3}, "r²SCAN+rVV10": {"barrier_eV_per_cell": 3.16, "barrier_over_the_lowest_uniform_one": 0.26, "columns_at_the_top": {"under a fifth of the way": 7, "on their way": 1, "over four fifths of the way": 16}}, "top": {"r²SCAN+rVV10": {"a_A": 3.236, "c_A": 5.115, "c_over_a": 1.581, "mean_u": 0.5408, "least_and_most_buckling_of_a_column_A": [-0.7, 0.7], "volume_per_cation_site_A3": 23.19, "by_element": {"Al": {"coordination": 3.9, "bond_A": 1.902, "bader_charge_e": 2.49}, "Dy": {"coordination": 4.1, "bond_A": 2.225, "bader_charge_e": 1.89}, "N": {"coordination": 3.6, "bond_A": 1.917, "bader_charge_e": -2.39}}}, "gap_eV": {"r²SCAN+rVV10": 3.49, "HSE06": 4.19}}}, "changes": {"from": "AlN, stress-free", "the barrier to uniform reversal by the layered hexagonal structure, in meV per formula unit": {"r²SCAN+rVV10": 24.5, "r²SCAN": 24.6, "PBEsol": 9.4, "LDA": 10.6, "HSE06": 23.6, "methods_agree_on_the_sign": "yes"}, "the barrier on the lowest free path found, in meV per formula unit": {"r²SCAN+rVV10": -29.1, "r²SCAN": -28.5, "PBEsol": -28.9, "LDA": -29.7, "HSE06": -30.7, "methods_agree_on_the_sign": "yes"}, "the polarisation that reverses by the layered hexagonal structure, in μC/cm²": {"r²SCAN+rVV10": -14.0, "r²SCAN": -13.9, "PBEsol": -13.9, "LDA": -14.3, "methods_agree_on_the_sign": "yes"}}, "r²SCAN+rVV10_structure_at_the_top_by_the_layered_hexagonal_structure": {"cell_A": [[10.19, 0.0, 0.0], [0.0, 11.766, 0.0], [0.0, 0.0, 8.783]], "fractional_positions": {"Al": "0.9992 0.0028 0.9689; 0.1581 0.2454 0.9701; 0.9969 0.1621 0.2201; 0.1613 0.4083 0.2058; 0.9948 0.0022 0.4743; 0.1560 0.2486 0.4722; 0.9971 0.1650 0.7224; 0.1556 0.4059 0.7347; 0.0041 0.5039 0.9592; 0.1514 0.7607 0.9698; 0.0049 0.6726 0.2195; 0.1582 0.9247 0.2096; 0.9999 0.5030 0.4847; 0.1546 0.7586 0.4731; 0.9968 0.6693 0.7241; 0.1558 0.9239 0.7328; 0.3276 0.0009 0.9703; 0.5028 0.2438 0.9835; 0.3266 0.1716 0.2077; 0.5034 0.4029 0.2151; 0.5029 0.2436 0.4593; 0.3282 0.1664 0.7355; 0.3308 0.4858 0.9726; 0.5013 0.7545 0.9616; 0.4977 0.9265 0.2217; 0.5053 0.7580 0.4822; 0.5038 0.9218 0.7211; 0.8337 0.2514 0.9593; 0.6711 0.1626 0.2342; 0.6739 0.9972 0.4727; 0.8355 0.2475 0.4832; 0.6686 0.1615 0.7086; 0.8401 0.4198 0.7223; 0.6720 0.5014 0.9644; 0.8422 0.7503 0.9630; 0.8443 0.9175 0.2318; 0.6736 0.4999 0.4781; 0.8413 0.7519 0.4809; 0.6763 0.6731 0.7220; 0.8401 0.9161 0.7120", "Dy": "0.3272 0.0057 0.4726; 0.5105 0.4019 0.7262; 0.3250 0.6660 0.2170; 0.3262 0.4850 0.4664; 0.3261 0.6701 0.7246; 0.6735 0.9999 0.9721; 0.8441 0.4133 0.2217; 0.6700 0.6735 0.2219", "N": "0.9992 0.0050 0.2209; 0.1560 0.2456 0.2112; 0.9987 0.1635 0.4780; 0.1374 0.4026 0.4728; 0.9958 0.0044 0.7227; 0.1612 0.2435 0.7313; 0.9925 0.1654 0.9652; 0.1578 0.4098 0.9687; 0.0267 0.5164 0.2191; 0.1477 0.7680 0.2078; 0.0032 0.6653 0.4801; 0.1428 0.9132 0.4718; 0.0039 0.5030 0.7253; 0.1426 0.7663 0.7355; 0.9978 0.6650 0.9640; 0.1617 0.9253 0.9715; 0.3288 0.0057 0.2073; 0.5018 0.2375 0.2199; 0.3274 0.1938 0.4672; 0.5252 0.4033 0.4578; 0.3256 0.0014 0.7360; 0.4995 0.2184 0.7214; 0.3304 0.1701 0.9758; 0.5042 0.4093 0.9816; 0.3318 0.4685 0.2050; 0.4964 0.7736 0.2213; 0.3277 0.6885 0.4735; 0.5159 0.9159 0.4788; 0.3158 0.4807 0.7353; 0.5189 0.7614 0.7229; 0.3381 0.6620 0.9717; 0.4824 0.9136 0.9645; 0.6705 0.9982 0.2365; 0.8349 0.2302 0.2283; 0.6691 0.1641 0.4716; 0.8367 0.4189 0.4879; 0.6758 0.9991 0.7083; 0.8317 0.2503 0.7141; 0.6709 0.1846 0.9713; 0.8411 0.4163 0.9560; 0.6530 0.4906 0.2126; 0.8563 0.7603 0.2303; 0.6693 0.6661 0.4868; 0.8374 0.9169 0.4732; 0.6873 0.5115 0.7299; 0.8383 0.7541 0.7137; 0.6728 0.6728 0.9568; 0.8568 0.9056 0.9710"}}, "run_times": ["one route's r²SCAN+rVV10 relaxations and elastic bands in our DFT code, with starts and steps from PET-MAD (96 atoms): 589 s on 8 vCPUs (Intel Xeon).", "a search for paths with PET-MAD, and its r²SCAN+rVV10 saddles in our DFT code, 2 runs (96 atoms): 2,752 to 4,629 s each on 16 vCPUs (AMD EPYC).", "r²SCAN+rVV10 single points in our DFT code, with a search for lower electronic states and Bader charges (96 atoms): 578 s on 8 vCPUs (Intel Xeon).", "the phases, bands and saddle relaxed again in r²SCAN, in our DFT code, with steps from PET-MAD (96 atoms): 1,355 s on 8 vCPUs (Intel Xeon).", "r²SCAN single points in our DFT code, with a search for lower electronic states (96 atoms): 195 s on 8 vCPUs (AMD EPYC).", "the phases, bands and saddle relaxed again in PBEsol, in our DFT code, with steps from PET-MAD (96 atoms): 434 s on 8 vCPUs (Intel Xeon).", "PBEsol single points in our DFT code, with a search for lower electronic states (96 atoms): 399 s on 8 vCPUs (Intel Xeon).", "the phases, bands and saddle relaxed again in LDA, in our DFT code, with steps from PET-MAD (96 atoms): 818 s on 8 vCPUs (Intel Xeon).", "LDA single points in our DFT code, with a search for lower electronic states (96 atoms): 272 s on 8 vCPUs (Intel Xeon).", "HSE06 single points in our DFT code, with a search for lower electronic states (96 atoms): 33 s on one H100.", "r²SCAN+rVV10 single points in our DFT code, with a search for lower electronic states and Berry phases (96 atoms): 801 s on 8 vCPUs (Intel Xeon).", "r²SCAN single points in our DFT code, with a search for lower electronic states and Berry phases (96 atoms): 358 s on 8 vCPUs (Intel Xeon).", "PBEsol single points in our DFT code, with a search for lower electronic states and Berry phases (96 atoms): 316 s on 8 vCPUs (Intel Xeon).", "LDA single points in our DFT code, with a search for lower electronic states and Berry phases (96 atoms): 384 s on 8 vCPUs (Intel Xeon)."]}